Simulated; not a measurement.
{"formula": "Cu3Al", "space_group": "Fm-3m", "property": "surface energy and work function", "of": {"face": "(1 1 1)", "termination": "half a plane of Cu, with Cu at 0.84 Å and Al at 1.67 Å beneath it as cut"}, "method": {"name": "r²SCAN on a slab", "program": "dft", "known_error": "In our r²SCAN tests, work functions were 0.2 eV too low on average and up to 0.7 (37 faces of 16 crystals), and five elements' mean surface energies within 21% of measurement; compounds' are untested."}, "notes": ["The surface stress is rough: in our test on one face of a metal, it went from 0.8 to 1.9 N/m with the mesh and the thickness.", "The cut leaves half of one plane on each side, and a face that ends in a whole plane can have very different values.", "The cut breaks 48.4 Cu–Cu (2.50 to 2.89 Å) and 34.5 Cu–Al (2.50 to 2.89 Å) bonds per nm², for the two new faces together.", "The slab is bare and stoichiometric. A learned potential (PET-OMat) chose its cut and starting positions, from which r²SCAN relaxed it, with its middle held. A reconstruction may have been missed, and no other thickness was tried.", "The remaining notes are on the crystal's structure and ground state.", "A real form can lie above another if it is made at high pressure or temperature. DFT can also misrank two forms, as r²SCAN puts rutile above anatase, and hcp Co above bcc."], "structure": {"cell": {"a": 5.781}, "sites": [["Cu", "4a", 0, 0, 0], ["Cu", "8c", 0.25, 0.25, 0.25], ["Al", "4b", 0.5, 0.5, 0.5]], "relaxed_in": "r²SCAN", "starting_structure": "a calculated one from the Materials Project", "slab": {"atoms": 40, "thickness_A": 16.7, "surface_cell": {"a": 4.09, "b": 7.08, "gamma": 90.0}}}, "values": {"surface_energy_J_per_m2": 1.84, "work_function_eV": 4.46, "tensile_surface_stress_averaged_over_directions_N_per_m": 0.7, "outer_atoms_move_out_from_slab_middle_A": {"Cu": -0.3}}, "ground_state": {"method": "r²SCAN", "program": "dft", "energy_above_hull_meV_per_atom": 17, "magnetic_order": "none"}, "notes_on_the_results": {"notes": ["Another cut of this face gives 1.86 J/m², as the mean of its two sides.", "The remaining notes are on the crystal's structure and ground state.", "The crystal lies 17 meV per atom above another structure of this formula, one from the Materials Project in space group Pmmn."]}, "run_times": {"this_property": ["The learned potential PET-OMat, first guess at the structure, which DFT may not use (4 atoms): 6 s on 4 vCPUs (Intel Xeon).", "The learned potential PET-OMat, screening and relaxations of candidate slabs, 3 runs (at most 112 atoms): from 27 s (1 face) to 2.1 min (7 faces) on 16 vCPUs, summing to 3.1 min.", "r²SCAN relaxation in a fixed cell, 5 runs (cell with vacuum): from 32 s (20 atoms, 81 k-points, 4 steps) to 2.9 min (40 atoms, 54 k-points, 4 steps) on 16 vCPUs (AMD EPYC), summing to 8.2 min.", "r²SCAN single point, 7 runs: from 26 s (8 atoms, 2,240 k-points) to 80 s (40 atoms, 112 k-points, cell with vacuum) on 16 vCPUs, summing to 5.4 min.", "r²SCAN single point, 3 runs (4 atoms): from 32 s (3,920 k-points) to 62 s (4,480 k-points) on 4 vCPUs (AMD EPYC), summing to 2.1 min.", "Together these used 4.6 vCPU-hours.", "These runs were for 5 cuts of its faces together."]}}